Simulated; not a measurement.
{"formula": "ZnSb2O4", "space_group": "P4_2/mbc", "property": "dielectric response", "method": {"name": "r²SCAN perturbation theory, at 0 K", "program": "dft", "known_error": "In our tests against measurements, in r²SCAN, electronic permittivities of main-group and closed-shell compounds were typically 4% too high (65 crystals), and static ones under 20 were 4% off (85, mostly measured at room temperature)."}, "notes": ["The indices and the reflectance, at normal incidence, hold well below the gap and above the vibrations, and the polarisability is by Clausius and Mossotti's relation. A single permittivity is a mean over directions, and the single index and the reflectance follow from the mean electronic permittivity. The principal indices are listed lowest first, and the birefringence is their spread.", "Tensors have x along a and y in the plane of a and b, and a Born tensor is that of the atom at its site's listed position, with a row for each direction of the field. An element's sites are numbered in the structure's order.", "The listed frequencies are harmonic, at Γ and transverse, with each degenerate set given once. Stability away from Γ wasn't calculated.", "The values leave out spin–orbit coupling.", "The remaining notes are on the crystal's structure and ground state.", "The gap in r²SCAN is typically 20 to 30% too narrow, by our tests."], "caution": "Some of these results are doubtful; see the notes after them.", "values": {"static_permittivity": 10.8, "electronic_permittivity": 4.5, "ionic_permittivity": 6.34, "refractive_index": 2.12, "principal_refractive_indices": [2.098, 2.098, 2.168], "birefringence": 0.07, "reflectance_below_the_gap": 0.129, "electronic_polarisability_Å3_per_formula_unit": 14.0, "static_permittivity_tensor": [[10.3, 0, 0], [0, 10.3, 0], [0, 0, 11.8]], "electronic_permittivity_tensor": [[4.4, 0, 0], [0, 4.4, 0], [0, 0, 4.7]], "born_charges_e": [{"site": "Zn", "mean": 2.49, "tensor": [[2.54, -0.15, 0], [-0.15, 2.54, 0], [0, 0, 2.37]]}, {"site": "Sb", "mean": 3.13, "tensor": [[2.61, -0.63, 0], [-0.58, 3.24, 0], [0, 0, 3.55]]}, {"site": "O1", "mean": -2.2, "tensor": [[-1.8, -0.13, 0.52], [-0.13, -1.8, -0.52], [1.07, -1.07, -3.0]]}, {"site": "O2", "mean": -2.18, "tensor": [[-1.54, 0.53, 0], [-0.04, -3.26, 0], [0, 0, -1.74]]}], "infrared_active_frequencies_cm-1": [84, 90, 95, 144, 152, 159, 204, 243, 317, 327, 333, 472, 572, 581, 616, 701], "permittivity_that_each_adds": [1.25, 0.08, 0.63, 0.03, 0.01, 0.35, 0.31, 0.08, 1.13, 0.73, 0.01, 0.59, 0.68, 0.01, 0.42, 0.04], "other_optical_frequencies_cm-1": [52, 56, 57, 80, 96, 98, 103, 108, 113, 121, 125, 141, 157, 162, 177, 177, 196, 197, 206, 218, 252, 269, 270, 297, 328, 336, 356, 359, 387, 411, 428, 445, 471, 481, 514, 515, 570, 570, 595, 629, 669, 691, 709, 740], "highest_polar_longitudinal_frequency_cm-1": 717}, "measured": ["Measured: highest zone-centre phonon 676 cm⁻¹ (micro-Raman)."], "structure": {"cell": {"a": 8.559, "c": 5.949}, "sites": [["Zn", "4d", 0, 0.5, 0.25], ["Sb", "8h", 0.1633, 0.1782, 0], ["O", "8g", 0.1806, 0.6806, 0.25], ["O", "8h", 0.138, 0.4043, 0]], "relaxed_in": "r²SCAN", "starting_structure": "a measured one from the Crystallography Open Database"}, "ground_state": {"method": "r²SCAN", "program": "dft", "energy_above_hull_meV_per_atom": 0, "magnetic_order": "none"}, "notes_on_the_results": {"notes": ["The k-mesh may be coarse for the vibrations. It wasn't refined further, since a small error in their forces would change the static permittivity by under 4%.", "Of the 6.34 that the ions add to the mean permittivity, 1.25 comes from the vibration at 84 cm⁻¹ (kinetic energy 73% Sb, 15% O and 11% Zn), 1.13 from that at 317 cm⁻¹ (79% O and 15% Sb) and 0.73 from that at 327 cm⁻¹ (83% O and 16% Zn). The polar vibrations' mean frequency, weighted by what each adds and taken over inverse squares, is 144 cm⁻¹.", "The lowest optical vibration's kinetic energy is 85% Sb and 12% O, and the highest one's 93% O.", "The structure's symmetry forbids piezoelectricity.", "The remaining notes are on the crystal's structure and ground state.", "Learned potentials relaxed some other structures of this formula and put them higher, and DFT didn't calculate them, so one may still be lower."]}, "run_times": {"this_property": ["r²SCAN DFPT Γ-point phonons, permittivity and Born charges with their ground state (28 atoms, 24 k-points, further k-points of its own for the field's response): 74 s on 16 vCPUs (AMD EPYC)."]}}